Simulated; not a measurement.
{"material": "amorphous Si₆₀P₂₆La₁₄ oxide", "family": "silicate glasses and oxynitrides", "design": {"base": "Si", "second": "La", "second_percent": 14, "third": "P", "third_percent": 26, "fourth": null, "fourth_percent": 0, "nitrogen": 0}, "nominal_atomic_percent": {"La": 4.58, "O": 67.32, "P": 8.5, "Si": 19.61}, "method": "One cell of this glass, which learned potentials quenched from the melt and DFT then relaxed. One cell's values scatter about the glass's. Springs kept the hot anions from pairing. So fast a quench leaves more disorder than a real glass has, and the composition may really crystallise or unmix. VASP then calculated the cells in r²SCAN+rVV10 at one k-point, without spin. A cell counts as relaxed if no force is over 0.15 eV/Å. A learned potential proposes how the ions follow a strain or a field, and directions in which it slides are pinned. That can leave one cell's modulus a fifth too high. The moduli are Voigt's averages, an upper bound. Neighbours are counted within 1.32 times the cation's usual distance to its three nearest anions, and their means are over the cations. The mean bond length averages each kind of bond's median. The formation energy is from the elements' crystals and molecules, whose runs had their own cutoff and k-meshes, with no correction. The electrons' responses are plain r²SCAN's. The spectrum is of independent electrons on a finer mesh, with the empty bands raised by HSE06's shift. Tauc's line is fitted where α is 30,000 to 200,000 per cm, and no gap is given where it ends well below the cells' lowest transitions. The index is at 633 nm, from ε∞ in a finite field, with that spectrum's dispersion.", "check_against_measurements": {"summary": "Against measurements on dense films and bulk glasses of oxides and oxynitrides, this method's mean error, and its root-mean-square error in a change, were: density 1% low and 5% (45 cases); Young's modulus 18% low and 21% (29 cases); index 1% high and 3% (34 cases); dielectric constant κ 3% low and 37% (76 cases); Tauc gap 13% low and 23% (31 cases, and 1 with no value). Over amorphous materials of all sorts, they were 1% high and 2% for 50 bond lengths, and 1% high and 13% for 53 coordination numbers. No formation energy or thermal conductivity was compared.", "properties": {"density": {"bar": "met", "least_change_taken_as_resolved": "12%"}, "Young's modulus": {"bar": "missed, with an error in a change of 21% (23% among films), against a bar of 11% and 64% for predicting no change", "least_change_taken_as_resolved": "26%"}, "refractive index": {"bar": "missed, with an error in a change of 4.1% among films, against a bar of 3.5% and 19% for predicting no change", "least_change_taken_as_resolved": "7%"}, "dielectric constant κ": {"bar": "missed, with an error in a change of 37% (45% among films), against a bar of 15% and 90% for predicting no change", "least_change_taken_as_resolved": "57%"}, "Tauc gap": {"bar": "missed, with an error in a change of 23%, against a bar of 9% and 39% for predicting no change", "least_change_taken_as_resolved": "26%"}, "mean bond length": {"bar": "missed, with an error in a change of 2.7% among films, against a bar of 2% and 22% for predicting no change", "least_change_taken_as_resolved": "4%"}, "mean coordination number": {"bar": "missed, with an error in a change of 13% (15% among films), against a bar of 10% and 69% for predicting no change", "least_change_taken_as_resolved": "17%"}}}, "atoms_in_the_cell": {"La": 4, "O": 66, "P": 8, "Si": 20}, "density_g_per_cm3": 2.762, "youngs_modulus_gpa": 50.58, "mean_coordination": 4.219, "mean_bond_length_angstrom": 1.731, "formation_energy_ev_per_atom": -2.895, "static_dielectric_constant": 5.576, "refractive_index": 1.539, "tauc_gap_ev": 6.574, "bulk_modulus_gpa": 26.259, "shear_modulus_gpa": 21.451, "electronic_dielectric_constant": 2.342, "hse06_gap_between_levels_at_gamma_ev": 6.267, "failures": [], "structure_from_the_learned_potential": {"cubic_cell_side_angstrom": 11.296, "positions_angstrom": {"La": [[10.643, 4.603, 5.887], [5.662, 7.87, 8.812], [9.453, 1.658, 0.483], [1.974, 2.736, 0.33]], "O": [[3.18, 7.235, 2.073], [3.156, 4.312, 10.619], [4.634, 1.994, 0.613], [6.119, 0.724, 7.84], [4.918, 0.126, 10.114], [8.215, 5.784, 0.869], [9.331, 2.312, 2.73], [11.282, 3.063, 4.241], [8.947, 3.491, 10.201], [1.928, 11.206, 4.479], [6.773, 10.54, 5.747], [0.309, 1.97, 1.937], [10.595, 6.724, 4.755], [4.468, 2.208, 6.038], [9.484, 10.329, 1.226], [0.55, 11.148, 11.179], [9.817, 5.936, 10.286], [10.772, 1.308, 6.764], [5.328, 7.534, 6.389], [2.499, 4.697, 4.614], [1.503, 6.265, 0.357], [6.557, 5.657, 5.263], [6.365, 5.828, 7.822], [6.347, 3.07, 4.523], [3.251, 7.836, 8.141], [7.42, 8.959, 1.549], [9.391, 7.941, 0.371], [3.775, 2.728, 3.608], [9.411, 8.289, 2.834], [7.322, 1.861, 0.83], [6.091, 4.205, 0.657], [7.426, 4.851, 2.982], [6.96, 9.544, 8.23], [7.547, 7.158, 10.16], [0.572, 7.505, 2.537], [0.711, 7.837, 7.922], [4.594, 5.056, 3.252], [10.473, 4.496, 8.367], [6.175, 2.473, 9.873], [1.959, 6.085, 6.719], [5.843, 6.577, 1.573], [5.361, 0.716, 4.037], [8.582, 0.197, 7.395], [10.6, 10.071, 7.239], [3.022, 11.24, 0.709], [10.394, 0.41, 9.112], [11.237, 9.34, 4.342], [4.169, 10.287, 5.578], [5.693, 11.066, 1.357], [1.831, 9.555, 6.425], [3.983, 6.788, 10.879], [1.3, 10.268, 8.887], [1.789, 8.822, 0.502], [1.895, 6.033, 9.171], [4.445, 5.133, 6.433], [10.756, 0.615, 3.864], [2.53, 0.736, 6.87], [8.645, 4.14, 5.265], [2.408, 3.499, 6.943], [1.498, 1.641, 9.569], [2.39, 4.203, 2.181], [5.74, 9.518, 3.498], [4.917, 8.788, 0.955], [0.002, 3.889, 10.749], [3.998, 2.097, 8.57], [1.024, 10.451, 2.286]], "P": [[8.665, 6.669, 10.998], [5.724, 6.088, 6.474], [2.036, 7.002, 7.998], [10.16, 4.321, 9.832], [10.101, 0.269, 7.543], [3.364, 4.249, 3.309], [10.749, 2.088, 3.227], [8.971, 8.979, 1.527]], "Si": [[7.28, 4.377, 4.513], [7.08, 10.823, 7.319], [2.662, 5.786, 10.617], [5.522, 10.563, 4.733], [6.127, 2.672, 0.191], [0.555, 10.728, 3.781], [0.709, 0.302, 9.612], [4.561, 0.374, 0.388], [6.799, 5.288, 1.6], [5.331, 1.357, 9.08], [3.292, 2.131, 7.136], [2.668, 10.797, 5.838], [0.775, 9.455, 7.609], [5.953, 9.588, 1.905], [2.903, 4.835, 6.167], [4.47, 7.236, 1.099], [1.621, 10.387, 0.833], [5.02, 2.205, 4.533], [10.808, 7.883, 3.72], [1.698, 7.458, 1.42]]}}, "structure_relaxed_by_dft": {"cubic_cell_side_angstrom": 11.333, "positions_angstrom": {"La": [[10.668, 4.707, 5.843], [5.679, 7.811, 8.859], [9.464, 1.6, 0.462], [1.969, 2.767, 0.275]], "O": [[3.205, 7.284, 2.089], [3.255, 4.358, 10.757], [4.664, 2.051, 0.633], [6.157, 0.749, 7.891], [4.967, 0.18, 10.185], [8.271, 5.842, 0.906], [9.325, 2.363, 2.692], [11.276, 3.139, 4.186], [9.171, 3.484, 10.252], [1.882, 11.28, 4.537], [6.721, 10.529, 5.825], [0.249, 2.056, 1.865], [10.642, 6.814, 4.738], [4.482, 2.227, 6.081], [9.544, 10.363, 1.211], [0.551, 11.202, 11.207], [9.851, 5.98, 10.327], [10.85, 1.006, 6.721], [5.399, 7.51, 6.423], [2.499, 4.673, 4.637], [1.542, 6.349, 0.345], [6.568, 5.611, 5.296], [6.354, 5.76, 7.851], [6.365, 3.049, 4.517], [3.285, 7.842, 8.127], [7.448, 9.058, 1.556], [9.378, 8.006, 0.331], [3.785, 2.718, 3.641], [9.435, 8.32, 2.794], [7.332, 1.848, 0.77], [6.176, 4.248, 0.648], [7.443, 4.87, 3.006], [6.884, 9.579, 8.336], [7.555, 7.122, 10.2], [0.586, 7.606, 2.519], [0.755, 7.795, 8.007], [4.563, 5.048, 3.235], [10.506, 4.6, 8.342], [6.173, 2.549, 9.889], [1.973, 6.072, 6.751], [5.874, 6.61, 1.604], [5.344, 0.689, 4.109], [8.593, 0.083, 7.437], [10.548, 9.892, 7.394], [3.032, 0.011, 0.689], [10.403, 0.339, 9.131], [11.218, 9.446, 4.3], [4.111, 10.262, 5.579], [5.67, 11.131, 1.417], [1.758, 9.574, 6.452], [4.024, 6.847, 10.934], [1.292, 10.275, 8.922], [1.837, 8.91, 0.517], [2.022, 6.006, 9.196], [4.443, 5.141, 6.432], [10.787, 0.696, 3.801], [2.568, 0.704, 6.921], [8.677, 4.132, 5.275], [2.414, 3.486, 6.982], [1.439, 1.645, 9.558], [2.357, 4.155, 2.214], [5.754, 9.542, 3.532], [4.952, 8.832, 0.982], [0.194, 4.09, 10.649], [3.998, 2.093, 8.615], [1.068, 10.572, 2.292]], "P": [[8.695, 6.691, 11.038], [5.744, 6.054, 6.499], [2.088, 6.981, 8.03], [10.3, 4.399, 9.822], [10.108, 0.087, 7.577], [3.348, 4.222, 3.322], [10.749, 2.162, 3.174], [8.992, 9.028, 1.503]], "Si": [[7.304, 4.353, 4.523], [7.052, 10.828, 7.388], [2.715, 5.817, 10.687], [5.491, 10.561, 4.784], [6.149, 2.718, 0.177], [0.536, 10.832, 3.773], [0.688, 0.283, 9.624], [4.584, 0.43, 0.415], [6.847, 5.33, 1.617], [5.355, 1.392, 9.122], [3.3, 2.115, 7.176], [2.624, 10.809, 5.875], [0.755, 9.41, 7.677], [5.968, 9.649, 1.939], [2.906, 4.814, 6.188], [4.507, 7.281, 1.127], [1.641, 10.476, 0.833], [5.029, 2.194, 4.571], [10.838, 7.973, 3.688], [1.732, 7.537, 1.42]]}}, "run_times": ["melt and quench on the learned potential PET-MAD-S 1.6 (with VASP's single points, to correct its pressure), 6 runs (98 to 104 atoms): 5,772 to 11,095 s each on 4 vCPUs (AMD EPYC).", "r²SCAN+rVV10 relaxation in VASP, 6 runs (98 to 104 atoms): 341 to 1,230 s each on 16 vCPUs (AMD EPYC, Intel Xeon).", "r²SCAN response to a field in VASP, 4 runs (98 to 104 atoms): 1,299 to 3,366 s each on 16 vCPUs (AMD EPYC, Intel Xeon).", "r²SCAN response to a field in VASP (again, by damped steps, as the Born charges had missed their sum rule), 3 runs (98 to 104 atoms): 1,577 to 2,624 s each on 16 vCPUs (AMD EPYC, Intel Xeon).", "r²SCAN+rVV10 force constants in VASP, 4 runs (98 to 104 atoms): 582 to 738 s each on 16 vCPUs (AMD EPYC, Intel Xeon).", "r²SCAN+rVV10 elastic constants in VASP, 6 runs (98 to 104 atoms): 847 to 2,124 s each on 16 vCPUs (AMD EPYC, Intel Xeon).", "HSE06 levels in VASP, 4 runs (98 to 104 atoms): 146 to 261 s each on 16 vCPUs (AMD EPYC, Intel Xeon).", "r²SCAN optical spectrum in VASP, 4 runs (98 to 104 atoms): 507 to 1,282 s each on 16 vCPUs (AMD EPYC, Intel Xeon)."]}